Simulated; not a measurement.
{"material": "amorphous SiO₂/largely crystalline HfO₂ with an oxide layer of 75% Tl and 25% La", "family": "dipole layers between amorphous silica and largely crystalline hafnia", "design": {"dopant": "Tl", "codopant": "La", "share": 25}, "added_cations_1e14_per_cm2": {"La": 1.81, "Tl": 5.44}, "method": "Learned potentials made this structure. NEP89 quenched the two films, and PET-MAD relaxed them, and then, with every mass set to 25 u, melted the middle of the stack at 5000 K, held it at 3200 K for 4.5 ps, cooled it to 1400 K in 9 ps and then to 100 K, and relaxed it. r²SCAN at 500 eV (PAW, Γ point, dipole correction) then relaxed it for up to 12 steps, towards 0.12 eV/Å. Atoms tagged 0 stayed where the potentials put them, and those tagged 2 moved as one body. The undoped stacks' and crystalline oxides' values were calculated beforehand in the DFT code, with the same PAW files. A threshold shift is the vacuum step of a blank, which is the same stack with a layer of HfO₂, less this stack's.", "check_against_measurements": "This method missed its check: for six elements, differences between mean shifts were 0.32 V off, where 0.25 was allowed and predicting no change gives 0.44. That supports a large change's direction, and not its size. The other quantities are unchecked. No measured shift was compared for Tl.", "limits": "There is no silicon channel, gate metal or fixed charge, and the layer was put at the interface by hand. The potentials have no explicit long-range electrostatics. PET-MAD's energies favour large dipoles more than r²SCAN's do, so it probably exaggerates differences between layers. The slab's free faces can set its gap. The melt's height is fixed by an assumed volume for each oxide, which the added thickness mostly repeats.", "note": "This is one small glass. Its step scatters from glass to glass by 0.6 to 1.2 V, depending on the layer, so only the mean of many is a prediction. A state's shares are as the DFT code divides it among the atoms, and another division would give other shares.", "zero_of_the_shifts": "The blank only adds HfO₂ to HfO₂, which should shift nothing, yet its vacuum step lies 0.26 ± 0.05 V from that of the stack with no layer, for an unknown cause. So the zero of these shifts is unsure by about that much, and those from the blank were mostly more negative than the measured ones.", "threshold_shift_of_all_cells_V": {"mean": -1.09, "standard_error": 0.087, "cells": 125, "mean_from_the_stack_with_no_layer": -0.82}, "r2SCAN": {"vacuum_step_hafnia_less_silica_eV": -0.467, "slab_gap_eV": 2.926, "highest_filled_state_shares": {"O": 0.63, "Si": 0.0, "Hf": 0.04, "Tl": 0.33, "La": 0.0}, "lowest_empty_state_shares": {"O": 0.3, "Si": 0.01, "Hf": 0.04, "Tl": 0.64, "La": 0.01}, "threshold_shift_V": -0.922, "largest_force_left_eV_per_angstrom": 0.102, "dopants": {"La": {"effective_coordination_number": 5.58, "oxygen_bond_angstrom": 2.408, "share_of_its_oxygens_on_Si": 0.22, "share_of_its_oxygens_on_Hf": 0.78}, "Tl": {"effective_coordination_number": 3.92, "oxygen_bond_angstrom": 2.635, "share_of_its_oxygens_on_Si": 0.41, "share_of_its_oxygens_on_Hf": 0.64}}, "Si_O_Si_bridges": 45, "oxygens_on_one_Si": 6, "O_O_bonds": 0}, "structure_from_the_learned_potentials": {"cell_angstrom": [10.5, 10.5, 29.0], "elements": "O O O Si O O Si Si O O O O O O Si O O Si Si O O O Si O O Si Si Si Si O O O Si Si O O O O O O O O O Si O Si O O O O O O Si Si Si O Si O Si O Si O O Si O Si Si O O O O O O O Hf O O O Hf O O O Hf O O O O Hf Hf Hf O Hf Hf Hf O Hf Hf O Hf O Hf Hf O O O Hf Hf O O O O O Hf O O O Hf O O O Hf Hf O Hf O Hf Hf O O O O O O O O O Hf O O O O O O O Tl La O O O Tl Tl O O O Tl Tl Tl La", "tags": "00101011101100111000011000001111010101111000110011001100011111110000110021212221121112122211212111211121221221111212221222212111111222112222121211111111111111", "positions_angstrom": [[1.993, 1.491, 8.841], [4.124, 2.274, 7.444], [1.409, 9.18, 12.385], [9.264, 4.665, 5.92], [8.696, 9.068, 10.078], [5.684, 2.677, 5.412], [4.592, 9.987, 9.513], [3.879, 4.377, 10.955], [7.594, 0.91, 10.078], [8.797, 4.752, 7.474], [6.954, 8.596, 13.39], [0.816, 5.978, 9.944], [2.145, 7.383, 7.904], [10.11, 0.345, 8.596], [6.751, 5.184, 11.081], [9.456, 8.165, 12.922], [3.541, 3.744, 9.519], [0.971, 0.713, 7.833], [4.201, 2.12, 5.838], [4.209, 0.537, 5.476], [8.827, 8.846, 5.929], [4.035, 3.042, 11.878], [7.446, 9.92, 9.496], [0.707, 1.694, 6.551], [6.186, 9.282, 5.909], [2.077, 8.446, 6.671], [9.853, 7.606, 6.239], [4.667, 9.713, 6.297], [4.444, 1.505, 11.567], [0.846, 8.176, 14.861], [6.871, 3.93, 12.1], [7.091, 4.802, 9.509], [0.854, 7.152, 8.869], [8.9, 1.742, 10.535], [7.365, 2.613, 7.543], [5.14, 5.397, 10.991], [4.688, 10.034, 7.885], [3.449, 9.229, 10.419], [0.907, 6.572, 12.674], [0.719, 8.609, 9.759], [3.286, 0.573, 12.244], [10.065, 7.369, 7.865], [2.804, 2.816, 5.265], [7.881, 3.848, 8.461], [4.528, 1.053, 10.005], [7.075, 2.412, 12.632], [1.689, 9.894, 7.276], [1.978, 3.761, 7.542], [0.334, 4.135, 11.871], [7.55, 6.44, 11.754], [3.549, 8.567, 5.996], [7.71, 10.076, 7.932], [3.018, 9.424, 12.028], [1.119, 5.456, 11.493], [2.926, 2.761, 8.411], [8.186, 3.61, 5.246], [1.425, 3.113, 6.157], [6.022, 9.306, 9.916], [10.137, 9.793, 9.892], [10.144, 0.636, 10.907], [7.98, 7.418, 13.073], [8.586, 2.118, 12.089], [5.932, 1.352, 12.154], [0.558, 8.047, 13.273], [9.304, 6.249, 5.503], [7.235, 2.443, 5.921], [7.643, 9.903, 6.322], [7.726, 0.898, 5.63], [8.933, 3.016, 9.528], [2.728, 5.291, 11.552], [0.268, 4.088, 5.586], [0.856, 7.983, 5.688], [8.3, 4.809, 23.701], [9.239, 5.89, 17.716], [1.756, 3.056, 23.325], [3.945, 3.571, 17.826], [8.298, 1.31, 23.697], [0.284, 10.057, 21.94], [9.67, 8.306, 22.226], [4.147, 1.556, 19.901], [6.316, 0.992, 16.576], [0.282, 3.058, 21.938], [7.659, 6.809, 16.389], [6.496, 5.1, 16.579], [9.841, 10.216, 18.073], [3.007, 10.064, 21.742], [1.527, 7.715, 18.178], [1.756, 10.057, 23.327], [1.756, 6.556, 23.321], [7.007, 6.557, 23.329], [1.319, 0.02, 16.429], [2.947, 3.192, 19.519], [4.422, 8.309, 22.223], [5.272, 8.338, 18.126], [3.05, 8.309, 23.693], [8.484, 10.153, 19.629], [8.381, 6.368, 19.618], [4.222, 8.146, 19.985], [7.003, 3.056, 23.326], [9.126, 2.887, 18.053], [7.97, 2.943, 19.73], [0.113, 4.356, 18.202], [0.608, 1.308, 23.753], [6.836, 6.924, 18.454], [3.051, 4.806, 23.692], [9.67, 1.307, 22.226], [0.088, 1.443, 17.15], [5.859, 8.311, 23.754], [5.532, 3.056, 21.935], [8.971, 8.388, 16.315], [9.464, 1.353, 20.185], [4.185, 6.511, 17.923], [5.595, 0.96, 18.481], [3.009, 6.559, 21.737], [7.009, 4.821, 19.838], [5.535, 6.559, 21.939], [4.418, 1.306, 22.226], [0.609, 4.81, 23.751], [9.555, 4.695, 20.063], [8.258, 10.057, 21.742], [7.006, 10.057, 23.326], [9.668, 4.808, 22.226], [8.301, 8.307, 23.699], [5.524, 4.889, 18.391], [0.61, 8.304, 23.752], [2.863, 6.69, 19.425], [0.41, 8.753, 16.813], [6.173, 8.171, 16.227], [0.626, 3.494, 16.455], [4.266, 10.019, 17.782], [7.012, 1.18, 19.926], [8.257, 6.557, 21.743], [0.285, 6.556, 21.932], [5.858, 4.807, 23.75], [6.724, 9.639, 18.695], [1.249, 2.464, 18.739], [4.421, 4.807, 22.221], [5.856, 1.306, 23.752], [3.004, 3.053, 21.738], [3.049, 1.309, 23.701], [4.172, 4.9, 20.073], [8.254, 3.061, 21.742], [9.18, 8.24, 20.055], [5.537, 10.058, 21.933], [2.081, 10.221, 19.487], [7.526, 2.99, 16.207], [9.215, 1.248, 15.757], [8.031, 6.422, 14.393], [3.868, 8.675, 13.112], [9.768, 4.414, 13.998], [4.84, 6.79, 13.891], [7.075, 2.196, 14.186], [6.383, 2.965, 18.326], [1.725, 5.0, 19.201], [2.99, 3.788, 15.634], [3.652, 10.473, 15.332], [0.835, 1.702, 12.985], [7.521, 10.091, 15.176]]}, "structure_after_r2SCAN": {"cell_angstrom": [10.5, 10.5, 29.0], "elements": "O O O Si O O Si Si O O O O O O Si O O Si Si O O O Si O O Si Si Si Si O O O Si Si O O O O O O O O O Si O Si O O O O O O Si Si Si O Si O Si O Si O O Si O Si Si O O O O O O O Hf O O O Hf O O O Hf O O O O Hf Hf Hf O Hf Hf Hf O Hf Hf O Hf O Hf Hf O O O Hf Hf O O O O O Hf O O O Hf O O O Hf Hf O Hf O Hf Hf O O O O O O O O O Hf O O O O O O O Tl La O O O Tl Tl O O O Tl Tl Tl La", "tags": "00101011101100111000011000001111010101111000110011001100011111110000110021212221121112122211212111211121221221111212221222212111111222112222121211111111111111", "positions_angstrom": [[1.993, 1.491, 8.841], [4.124, 2.274, 7.444], [1.424, 9.171, 12.326], [9.264, 4.665, 5.92], [8.688, 9.082, 10.079], [5.684, 2.677, 5.412], [4.589, 10.011, 9.508], [3.88, 4.418, 10.927], [7.619, 0.939, 10.045], [8.797, 4.752, 7.474], [6.973, 8.644, 13.248], [0.792, 5.958, 9.91], [2.145, 7.383, 7.904], [10.11, 0.345, 8.596], [6.739, 5.213, 11.028], [9.472, 8.208, 12.795], [3.546, 3.761, 9.499], [0.971, 0.713, 7.833], [4.201, 2.12, 5.838], [4.209, 0.537, 5.476], [8.827, 8.846, 5.929], [4.031, 3.088, 11.854], [7.446, 9.942, 9.497], [0.707, 1.694, 6.551], [6.186, 9.282, 5.909], [2.077, 8.446, 6.671], [9.853, 7.606, 6.239], [4.667, 9.713, 6.297], [4.403, 1.548, 11.512], [0.84, 8.168, 14.767], [6.859, 3.949, 12.032], [7.064, 4.808, 9.463], [0.854, 7.152, 8.869], [8.919, 1.758, 10.533], [7.365, 2.613, 7.543], [5.135, 5.442, 10.941], [4.688, 10.034, 7.885], [3.46, 9.239, 10.413], [0.865, 6.547, 12.618], [0.71, 8.604, 9.756], [3.236, 0.63, 12.182], [10.065, 7.369, 7.865], [2.804, 2.816, 5.265], [7.881, 3.848, 8.461], [4.478, 1.088, 9.951], [7.03, 2.428, 12.564], [1.689, 9.894, 7.276], [1.978, 3.761, 7.542], [0.392, 4.079, 11.825], [7.57, 6.462, 11.656], [3.549, 8.567, 5.996], [7.71, 10.076, 7.932], [3.026, 9.472, 12.013], [1.118, 5.431, 11.449], [2.926, 2.761, 8.411], [8.186, 3.61, 5.246], [1.425, 3.113, 6.157], [6.019, 9.354, 9.93], [10.134, 9.795, 9.897], [10.145, 0.638, 10.909], [7.997, 7.462, 12.955], [8.561, 2.115, 12.083], [5.914, 1.373, 12.024], [0.554, 8.04, 13.187], [9.304, 6.249, 5.503], [7.235, 2.443, 5.921], [7.643, 9.903, 6.322], [7.726, 0.898, 5.63], [8.94, 3.041, 9.533], [2.732, 5.346, 11.497], [0.268, 4.088, 5.586], [0.856, 7.983, 5.688], [8.306, 4.896, 23.53], [9.248, 5.978, 17.541], [1.762, 3.143, 23.154], [3.958, 3.651, 17.661], [8.304, 1.397, 23.525], [0.291, 10.144, 21.768], [9.677, 8.394, 22.055], [4.148, 1.644, 19.738], [6.39, 1.043, 16.484], [0.289, 3.146, 21.766], [7.679, 6.893, 16.26], [6.506, 5.186, 16.435], [9.817, 10.321, 17.867], [3.014, 10.151, 21.57], [1.52, 7.802, 18.039], [1.763, 10.144, 23.156], [1.763, 6.643, 23.149], [7.014, 6.644, 23.157], [1.322, 0.089, 16.251], [2.95, 3.282, 19.348], [4.429, 8.396, 22.052], [5.282, 8.422, 17.972], [3.057, 8.396, 23.522], [8.496, 10.237, 19.47], [8.398, 6.454, 19.456], [4.223, 8.237, 19.814], [7.01, 3.143, 23.154], [9.148, 2.971, 17.869], [7.994, 3.029, 19.565], [0.132, 4.449, 18.022], [0.614, 1.395, 23.582], [6.846, 7.015, 18.309], [3.057, 4.893, 23.52], [9.677, 1.394, 22.054], [0.101, 1.527, 16.977], [5.866, 8.398, 23.582], [5.539, 3.143, 21.764], [8.973, 8.471, 16.162], [9.483, 1.44, 20.003], [4.192, 6.595, 17.762], [5.615, 1.042, 18.362], [3.016, 6.646, 21.566], [7.032, 4.909, 19.67], [5.542, 6.646, 21.768], [4.424, 1.393, 22.054], [0.616, 4.897, 23.58], [9.574, 4.775, 19.885], [8.265, 10.144, 21.571], [7.012, 10.144, 23.154], [9.675, 4.895, 22.055], [8.307, 8.394, 23.528], [5.537, 4.976, 18.243], [0.616, 8.392, 23.58], [2.873, 6.771, 19.266], [0.412, 8.836, 16.681], [6.185, 8.244, 16.071], [0.651, 3.607, 16.259], [4.279, 10.11, 17.622], [7.036, 1.268, 19.782], [8.264, 6.644, 21.572], [0.291, 6.644, 21.76], [5.865, 4.894, 23.579], [6.722, 9.704, 18.586], [1.264, 2.555, 18.537], [4.428, 4.894, 22.05], [5.863, 1.394, 23.58], [3.01, 3.14, 21.567], [3.056, 1.396, 23.53], [4.18, 4.982, 19.905], [8.261, 3.148, 21.57], [9.199, 8.326, 19.878], [5.543, 10.145, 21.761], [2.122, 10.314, 19.312], [7.511, 3.077, 16.071], [9.271, 1.382, 15.524], [8.057, 6.474, 14.272], [3.887, 8.802, 13.142], [9.738, 4.396, 13.87], [4.88, 6.899, 13.882], [6.942, 2.184, 14.109], [6.389, 3.046, 18.186], [1.735, 5.083, 19.028], [3.007, 3.95, 15.474], [3.692, 10.741, 15.25], [0.752, 1.553, 13.136], [7.536, 10.161, 15.051]]}, "run_times": ["melt and quench of 2 cells with the learned potential PET-MAD, 64 runs (158 atoms): 2,806 to 4,915 s each on 4 vCPUs (AMD EPYC, Intel Xeon).", "r²SCAN relaxation, 125 runs (158 atoms): 82 to 870 s each on 16 vCPUs (AMD EPYC, Intel Xeon).", "HSE06 single point, 4 runs (158 atoms): 416 to 994 s each on 16 vCPUs (AMD EPYC, Intel Xeon)."]}